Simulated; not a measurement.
{"formula": "TlPbHgCl5", "space_group": "C2/c", "property": "electric field gradients and quadrupole couplings", "method": {"name": "r²SCAN+rVV10", "program": "dft", "known_error": "These runs use's own PAW data, which differ from the ground state's."}, "notes": ["The gradients are for atoms at rest. Vzz is the tensor's principal value of largest size. A coupling is the size of eQVzz/h, for the isotope's tabulated quadrupole moment Q (Stone, IAEA, INDC(NDS)-0833, 2021). A site's number counts its element's sites in the structure's order.", "Spin–orbit coupling is left out, which can move the gradients at and beside Tl, Pb and Hg. In our tests it moved some heavy elements' by next to nothing, and Bi's in Bi₂Se₃ by over half.", "The remaining notes are on the crystal's structure and ground state.", "Without spin–orbit coupling, the gap in r²SCAN+rVV10 of a halide of Tl or Pb is typically about 10% too narrow."], "structure": {"cell": {"a": 8.928, "b": 12.308, "c": 9.824, "beta": 111.42}, "sites": [["Tl", "4e", 0, 0.3529, 0.25], ["Pb", "4a", 0, 0, 0], ["Hg", "4e", 0, 0.6732, 0.25], ["Cl", "4e", 0, 0.108, 0.25], ["Cl", "8f", 0.1343, 0.2102, 0.6176], ["Cl", "8f", 0.1759, 0.4317, 0.9701]], "relaxed_in": "r²SCAN+rVV10", "starting_structure": "a calculated one from the Alexandria database"}, "values": {"sites": {"Tl": {"Vzz_1e21_V_per_m2": 12.9, "asymmetry": 0.15}, "Pb": {"Vzz_1e21_V_per_m2": -16.6, "asymmetry": 0.06}, "Hg": {"Vzz_1e21_V_per_m2": -11.1, "asymmetry": 0.44, "Vzz_axis": "at 42° to its shortest bond (to Cl)", "isotope": "201Hg", "quadrupole_coupling_size_MHz": 104, "highest_NQR_line_MHz": 53.4}, "Cl1": {"Vzz_1e21_V_per_m2": -6.35, "asymmetry": 0.38, "isotope": "35Cl", "quadrupole_coupling_size_MHz": 12.5, "highest_NQR_line_MHz": 6.43}, "Cl2": {"Vzz_1e21_V_per_m2": 12.2, "asymmetry": 0.35, "isotope": "35Cl", "quadrupole_coupling_size_MHz": 24.0, "highest_NQR_line_MHz": 12.2}, "Cl3": {"Vzz_1e21_V_per_m2": 13.1, "asymmetry": 0.37, "isotope": "35Cl", "quadrupole_coupling_size_MHz": 25.8, "highest_NQR_line_MHz": 13.2}}}, "ground_state": {"method": "r²SCAN+rVV10", "program": "dft", "energy_above_hull_meV_per_atom": 87, "magnetic_order": "none"}, "notes_on_the_results": {"notes": ["We haven't compared a gradient at Tl, Pb and Hg with measurement, so the known error doesn't cover it."]}, "run_times": {"this_property": ["r²SCAN+rVV10 single point with electric field gradients (16 atoms, 84 k-points): 32 s on 4 vCPUs (Intel Xeon)."]}}